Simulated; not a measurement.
{"formula": "Ti4GeSi3", "space_group": "P2_1/m", "property": "vacancy", "of": {"defect": "Ti vacancy", "site": ["Ti", "2e", 0.3715, 0.25, 0.3413], "charge": 0}, "method": {"name": "r²SCAN supercell, relaxed in a fixed cell", "program": "dft", "known_error": "In 25 pure metals the vacancy's energy was 0.3 eV from the measured one on average and up to 1.1 eV off; no alloy or metallic compound was checked, and of magnetic compounds only two oxides, whose O vacancies were 0.3 and 0.9 eV too high."}, "notes": ["It is in a supercell of 96 atoms that repeats every 10.0 Å.", "In the compound the chemical potential of Ti is at most its element's, and wherever it is lower, the vacancy costs less by as much.", "An element's sites are numbered in the order in which the structure lists them."], "structure": {"cell": {"a": 5.018, "b": 3.649, "c": 13.133, "beta": 90.07}, "sites": [["Ti", "2e", 0.1252, 0.25, 0.0842], ["Ti", "2e", 0.1288, 0.25, 0.5871], ["Ti", "2e", 0.3662, 0.25, 0.8399], ["Ti", "2e", 0.3715, 0.25, 0.3413], ["Ge", "2e", 0.847, 0.25, 0.7737], ["Si", "2e", 0.6423, 0.25, 0.0223], ["Si", "2e", 0.6446, 0.25, 0.5214], ["Si", "2e", 0.8465, 0.25, 0.2735]], "relaxed_in": "r²SCAN", "starting_structure": "an ordered model of a disordered alloy, made by putting other elements into a structure from the Materials Project or the Crystallography Open Database and relaxing it with the learned potential PET-OMat"}, "values": {"formation_energy_with_its_atom_put_in_its_element_eV": 3.07, "the_same_with_no_atom_moved_eV": 3.34, "element_as": "ω-Ti (space group P6/mmm, lower in r²SCAN than its usual form)", "change_of_net_moment_muB": 0.0}, "ground_state": {"method": "r²SCAN", "program": "dft", "energy_above_hull_meV_per_atom": 14, "magnetic_order": "none"}, "notes_on_the_results": {"notes": ["Of the sites that DFT relaxed, the cheapest is Ti4.", "Relaxing moves the nearest atoms: 5 Si by 0.01 to 0.13 Å inwards; 2 Ge by 0.15 Å inwards on average.", "A learned potential (PET-OMat) gave DFT its first guesses, and found no other low minimum by pushing the atoms around this vacancy. Also relaxed: Ti3, 0.01 eV higher (its largest move is Ge's 0.18 Å); Ti1, 0.11 eV higher (its largest move is Ge's 0.14 Å); Ti2, 0.24 eV higher (its largest move is Si's 0.12 Å). Part of that comparison is only on the relaxation's coarser k-points."]}, "run_times": {"this_property": ["The learned potential PET-OMat, relaxations of a supercell with a vacancy (95 atoms, 4 defect positions): 64 s on 16 vCPUs (AMD EPYC).", "r²SCAN relaxation in a fixed cell, 5 runs (12 k-points): from 69 s (96 atoms, 4 steps) to 87 s (95 atoms, 5 steps) on 16 vCPUs (AMD EPYC), summing to 6.5 min.", "r²SCAN single point, 16 runs: from 19 s (16 atoms, 576 k-points) to 4.7 min (95 atoms, 96 k-points) on 16 vCPUs (AMD EPYC), summing to 32 min.", "r²SCAN single point (16 atoms, 72 k-points): 13 s on 4 vCPUs (AMD EPYC).", "Together these used 11 vCPU-hours.", "Its runs, timed or not, include those on the perfect crystal, but not any shared ones behind its element's energy."]}}